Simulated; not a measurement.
{"formula": "CaLu2O4", "space_group": "Cmcm", "property": "spin–orbit splittings at the band edges", "method": {"name": "r²SCAN with spin–orbit coupling", "program": "dft", "known_error": "In our tests on 11 semiconductors with no atom heavier than tellurium, r²SCAN's split-off energies were typically 5% under the measured ones (in Carrier and Wei, arXiv:cond-mat/0403409), while its gaps are usually too narrow, and its spin splittings have had only one test against measurement (Sakano et al., arXiv:1205.3005)."}, "notes": ["The bands, and so the gap, were made self-consistent with spin–orbit coupling, with no atom moved.", "The crystal has an inversion, which with time reversal keeps every level twofold, so no band's spins are split.", "r²SCAN puts lutetium's filled 4f level too high, so it may form the valence top here or mix into it, where a real crystal's doesn't.", "Coordinates of k are in the reciprocal axes of the conventional cell.", "The remaining notes are on the crystal's structure and ground state.", "The gap in r²SCAN is typically 20 to 30% too narrow, by our tests."], "values": {"r²SCAN_gap_without_the_coupling_eV": 3.48, "r²SCAN_gap_with_the_coupling_eV": 3.35, "valence_top_at": "Γ", "conduction_bottom_at": "zone-boundary point k = (0, 1, 0)", "valence_spin_splitting_meV": 0, "valence_spin_splitting_coefficient_α_eV_Å": 0, "conduction_spin_splitting_meV": 0, "conduction_spin_splitting_coefficient_α_eV_Å": 0}, "structure": {"cell": {"a": 3.231, "b": 10.742, "c": 10.746}, "sites": [["Ca", "4c", 0, 0.1129, 0.25], ["Lu", "8f", 0, 0.3675, 0.074], ["O", "4a", 0, 0, 0], ["O", "4c", 0, 0.4622, 0.25], ["O", "8f", 0, 0.267, 0.6127]], "relaxed_in": "r²SCAN", "starting_structure": "a guess, made by putting other elements into a known structure and scaling its cell"}, "ground_state": {"method": "r²SCAN", "program": "dft", "energy_above_hull_meV_per_atom": 44, "magnetic_order": "none"}, "notes_on_the_results": {"notes": ["Without the coupling, neither edge is a threefold level that lies clear of the other bands, so no split-off energy is given.", "The remaining notes are on the crystal's structure and ground state.", "Another structure of this formula, a measured one (COD 2002246) in space group Pnma, lies 12 meV per atom below the crystal."]}, "run_times": {"this_property": ["r²SCAN+SOC single point with band energies (14 atoms, 80 k-points, with a search for the band edges over many further k-points): 29 s on 16 vCPUs (AMD EPYC)."]}}